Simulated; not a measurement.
{"formula": "LaMg", "space_group": "Pm-3m", "property": "relaxed structure and ground state", "method": {"name": "r²SCAN0", "program": "dft", "in_general": "The crystal is relaxed with density functional theory in a plane-wave PAW code, using r²SCAN0, a hybrid of r²SCAN with a quarter of exact exchange, with spin. DFT starts from a learned potential's guess (PET-MAD or PET-OMat) where that lies near the starting structure, and from the starting structure too where the guess goes far. A few collinear magnetic orders are tried wherever a moment survives, and the relaxation keeps the starting symmetry unless such an order lowers it. All this is at 0 K, for perfectly ordered crystals, without zero-point energy, spin–orbit coupling, a Hubbard U or long-range dispersion forces. Here r²SCAN relaxes each crystal first and searches its magnetic orders. r²SCAN0 then relaxes it again on a coarser k-mesh, and its energy is corrected to the usual mesh by the change that r²SCAN shows between the two. In HSE06, where we tested it, that leaves an error of about 2 meV per atom in an insulator, and up to 20 in a metal. Where both functionals give a crystal no moments and a gap of over 0.15 eV, and r²SCAN shows that the coarser mesh displaces its structure, that is corrected in the same way."}, "notes": ["r²SCAN0 began from r²SCAN's result, and ran on a coarser k-mesh. Its energy is corrected to the usual mesh by the change that r²SCAN shows between the two, which in a metal leaves it uncertain by 5 to 20 meV per atom."], "values": {"volume_Å3_per_atom": 31.74, "density_g_per_cm3": 4.27, "formation_energy_eV_per_atom": -0.185, "band_gap_eV": 0.0, "magnetic_order": "none"}, "structure": {"cell": {"a": 3.989}, "sites": [["La", "1a", 0, 0, 0], ["Mg", "1b", 0.5, 0.5, 0.5]], "relaxed_in": "r²SCAN0", "starting_structure": "a measured one from the Crystallography Open Database", "before_relaxation": {"space_group": "Pm-3m", "cell": {"a": 3.97}, "sites": [["La", "1a", 0, 0, 0], ["Mg", "1b", 0.5, 0.5, 0.5]]}}, "measured": ["Measured at an unlisted temperature: a = 3.970 Å (Iandelli and Palenzona, Journal of the Less-Common Metals 9, 1, 1965; COD 1523871). The relaxed volume is 1.4% larger."], "notes_on_the_results": {"notes": ["Relaxed LaMg: space group Pm-3m, 2 atoms in the primitive cell, 31.74 Å³ per atom, 4.27 g/cm³", "Neighbours: La has 8 Mg at 3.45 Å and 6 La at 3.99 Å. Mg has 8 La at 3.45 Å [cube]. The shortest Mg–Mg distance is 3.99 Å.", "Formation energy: −0.185 eV per atom, from double hcp La (space group P6_3/mmc) and hcp Mg (space group P6_3/mmc).", "Magnetism: no moments. No lower state with moments came from a search in r²SCAN.", "r²SCAN had relaxed the crystal to 31.51 Å³ per atom.", "Band gap (r²SCAN0): none, so it is a metal."]}, "run_times": {"this_calculation": ["r²SCAN single point, 10 runs: from 3 s (2 atoms, 864 k-points, spin-polarised, light settings) to 11 s (4 atoms, 432 k-points, spin-polarised, light settings) on 4 vCPUs, summing to 55 s.", "r²SCAN relaxation, 2 runs (2 atoms): 6 s (1,458 k-points, 4 steps) and 8 s (3,456 k-points, 3 steps) on 4 vCPUs (Intel Xeon).", "r²SCAN0 relaxation (2 atoms, 686 k-points, 3 steps): 69 s on 16 vCPUs (AMD EPYC).", "Together these used 23 vCPU-minutes."]}}